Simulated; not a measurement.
{"title": "A matched pair for the selective deposition of Ru: Ru(chd)(CO)₃, with no inhibitor, on oxidised W and on SiO₂", "precursor": "Ru(chd)(CO)₃ [tricarbonyl(1,3-cyclohexadiene)ruthenium]", "co-reactant": "H₂ [hydrogen]", "series": ["Selective deposition: Ru(chd)(CO)₃ [tricarbonyl(1,3-cyclohexadiene)ruthenium], with no inhibitor, on two surfaces. The first is each member in turn, and the second is amorphous SiO₂ with 4.1 OH per nm²", "Selective deposition: each precursor, with no inhibitor, on two surfaces. The first is amorphous WO₃ with 4.1 OH per nm² (a model of tungsten's native oxide), and the second is amorphous SiO₂ with 4.1 OH per nm²"], "method": "Plane-wave PAW DFT, on periodic slabs. Learned potentials quenched any glass and proposed the poses and paths, and r²SCAN+rVV10 refined the lowest, so it gives the structures, bond lengths and charges. The other functionals' energies are single points on those structures, with hybrids only where the slab has a gap. A lower pose or path may exist, and only a few sorts of first reaction were searched.", "known_errors": "Such calculations failed our test of whether they predict a measured selectivity. A kinetic rule, which we fixed beforehand, turned their energies into a call of growth on one surface, on the other, or with no selectivity. It was right for 22 of 50 published cases (44%), where always saying “no selectivity” is right for 25. Of the 25 selective cases it got 6 and had 3 backwards, and it called 9 of the other 25 selective. Where all the functionals agreed it was right for 19 of 38. On 24 further cases it got 11, as does that same guess. This tests the slabs, the energies and that rule together, and says nothing of any one energy's accuracy. The simpler comparisons of rates that are given here weren't tested themselves, and neither they nor the methods' agreement should be read as a forecast of whether or where a film grows. Each surface is one small, ideal patch, which is taken to stay as it is. A rate is that of the most reactive site that was found, however scarce, so a face with few such sites can seem as reactive as one with many. Steps, grain boundaries, dirt, later reactions, the precursor's decomposition in the gas and the growth of nuclei are left out, so a ratio of first steps' rates isn't a film's selectivity. This method's transition states missed our check against measurements: r²SCAN+rVV10 put 18 of 19, mostly of small molecules on silicon and metals, lower against the gas than experiments do, and was off by 0.38 eV on average (76% of their mean size, or 3.7 decades in a rate at 250 °C), and rev-vdW-DF2 by 0.30 eV (59%). A second check judged r²SCAN+rVV10's mean errors by pass marks that we fixed beforehand. Its measurements are mostly of small molecules, and its desorptions mostly of weakly bound ones, near 200 K. The 55 free-energy barriers to desorption from metals were 22% off, mostly too high, which passes, but is no better than guessing one value for all (rev-vdW-DF2 was 30% off, mostly too low, and misses). Without Au and Ag r²SCAN+rVV10's error is 32%, which would miss. The 31 on bare oxides and graphite were 18% off, which passes (rev-vdW-DF2 was 29% off, and misses). The 20 prefactors of desorption were 1.5 decades off, mostly too high, which only just passes, but is no better than guessing one value for all. The 16 free-energy barriers to a first reaction on metals were 26% off, mostly too low, which misses (rev-vdW-DF2 was 26% off, mostly too low, and misses). The 14 free-energy barriers to a layer's decomposition on metals were 51% off, mostly too high, which misses, and is no better than guessing one value for all (rev-vdW-DF2 was 50% off, and misses). The worst was four times too high, in a perfect layer that left its fragments no free site, and 3 more layers gave no value. The 10 chances that a precursor reacts at a collision were 4.2 decades off, too high in 8, which misses, and is no better than guessing one value for all (rev-vdW-DF2 was 4.0 decades off, too high in 8, and misses). About half of those references are our estimates from the dose that saturates a face, whereas the calculation is for its best site. The 12 chances that H₂ or CH₄ reacts at a collision with a metal were 1.6 decades off, too high in 12, which passes (rev-vdW-DF2 was 1.0 decades off, too high in 10, and passes). The 43 full layers' densities were 27% off, which misses. On metals the outcome was right for 42 of 43 molecules that react on heating, and 18 of 27 that leave whole, which misses. Another 5 of its slowest cases hadn't ended. No rate was checked for a precursor of Mo, Ru or Hf, on a native oxide, or for any precursor on a layer. The SiO₂ slab isn't in its lowest form. The values here count from the slab as it was prepared, unless they say otherwise.", "definitions": "Energies are electronic ones, in eV, with no zero-point term. A binding energy, a top and a reaction energy count from the surface and the molecule apart, and are negative where they lie lower. A reaction's top is its highest saddle, or what stands in for one, and its products may lie higher still. Its barrier is that top above the whole molecule's bound state, as it's given. No barrier was searched between that state and the gas or a path's start, so the desorption barrier is taken as the binding's size. A reaction's values are those of the site where its path was followed, and its product may lie lower at another. A table of the fastest reaction's rates takes each method's own fastest at each temperature. A star marks what is bound to the surface, and ·H a molecule or ligand that has taken up a hydrogen.", "rates": {"about": "Rates are by transition-state theory, from each named method's energies on r²SCAN+rVV10's structures, with a value for each temperature. The spread is the range of the methods' logarithms. rev-vdW-DF2 and optB88-vdW are close kin, so their agreement shows little. Gases are ideal, with their translation, rigid rotation, symmetry number and spin. Calculated vibrations are r²SCAN+rVV10's harmonic ones, of the whole molecule and of the surface's light atoms that it engages. A small imaginary one counts as real, and any under 50 cm⁻¹ is raised to that. Estimated vibrations come from a rule of ours, which turns a gas's rigid motions into soft vibrations and is fitted to calculated ones, so their prefactors are only typical ones. On 919 calculated states, most of them outside that fit, it misses the free energy's thermal part by 12% on average (about 13-fold in a rate at 280 °C), and by far more with bulky ligands, so it's shifted to match a like calculated state where there is one. Where H₂ meets a precursor's fragment, the estimate for a top or an added product is instead the median of the like calculated ones, which misses those by 7% on average. Every site is taken to cover 0.2 nm², to match the calculated one, to ignore its neighbours and to trap each molecule that strikes it while it's empty. Desorption follows from that by detailed balance. “At once” marks a constant over kT/h, about 10¹³ s⁻¹, where this theory fails and no spread is given. A reaction's rate is how fast an unreacted site is converted for good, if that were its only reaction. A product can fall back until its by-product leaves, or until a further step uses it up, which is assumed to take a second. Only the time that a site spends unreacted is counted, so a rate can exceed that step's. The rate includes the wait for a molecule, so it can't exceed the collisions, and methods that all reach that limit may still differ on the barrier. Tunnelling, other conformers and a weakly bound molecule's free gliding are left out, so the spread isn't the whole error. These are single steps on an ideal face, and not rates of growth.", "celsius": [150, 250, 350], "pressures_Pa": {"precursor": 10, "co-reactant": 100}}, "surfaces": {"oxidised W": {"is": "amorphous WO₃ with 4.1 OH per nm² (a model of tungsten's native oxide)", "note": "This is one patch of 1.5 nm² of one glass, whose sites differ from each other and from other patches'. All of its W is W(VI), where a real native oxide has lower oxides and the metal beneath it, which can take or give electrons.", "slab's_band_edges_from_the_vacuum_eV": {"r²SCAN+rVV10": {"highest_filled": -8.19, "lowest_empty": -5.36}, "HSE06-D3(BJ)": {"highest_filled": -8.97, "lowest_empty": -5.14}}}, "SiO₂": {"is": "amorphous SiO₂ with 4.1 OH per nm²", "note": "This is one patch of 1.5 nm² of one glass, whose sites differ from each other and from other patches'. It has strained small rings, and hollows about 5 Å deep.", "slab's_band_edges_from_the_vacuum_eV": {"r²SCAN+rVV10": {"highest_filled": -8.15, "lowest_empty": -1.93}, "HSE06-D3(BJ)": {"highest_filled": -9.09, "lowest_empty": -1.75}}}}, "precursor_on_the_clean_surfaces": {"oxidised W": {"cell": "1.46 nm², 105 atoms before the gas, 1×1 k-points and 540 eV", "doubts": ["Some of these results are doubtful; see the notes after them."], "whole_molecule": {"held_by": "1 hydrogen bond between its O and the face's H", "shortest_distances_Å": {"its O to the face's H": 1.93}, "bader_charge_of_the_bound_molecule_e": 0.03, "binding_energy_eV": {"r²SCAN+rVV10": -0.8, "rev-vdW-DF2": -0.64, "optB88-vdW": -0.9, "HSE06-D3(BJ)": -0.95, "spread": "0.31 eV (39%)"}, "vibrations": "calculated", "desorption": {"log10_prefactor_per_second_at_250_C": 17.8, "log10_rate_constant_per_second": {"r²SCAN+rVV10": [9.7, 11.3, 12.3], "rev-vdW-DF2": [11.7, 12.9, "at once"], "optB88-vdW": [8.5, 10.3, 11.5], "HSE06-D3(BJ)": [7.9, 9.8, 11.1], "spread": [3.8, 3.1, null]}}}, "fastest_reaction_by_r²SCAN+rVV10_at_250_C": {"equation": "O–H* + Ru(chd)(CO)₃ → O–Ru(CO)₃(chd·H)*", "doubts": ["Some of these results are doubtful; see the notes after them."], "sort": "addition of the face's O–H to its chd ligand and its Ru", "lengths_at_its_top_Å": {"O–H, parting": 2.66, "H–C, forming": 1.13, "Ru–O, forming": 2.89}, "bader_charge_of_the_gas's_atoms_at_its_end_e": 0.76, "barrier_eV": {"r²SCAN+rVV10": 0.71, "HSE06-D3(BJ)": 0.74}, "top_eV": {"r²SCAN+rVV10": -0.09, "rev-vdW-DF2": 0.08, "optB88-vdW": -0.18, "HSE06-D3(BJ)": -0.21, "spread": "0.29 eV"}, "reaction_energy_eV": {"r²SCAN+rVV10": -0.87, "rev-vdW-DF2": -0.68, "optB88-vdW": -1.0, "HSE06-D3(BJ)": -0.98, "spread": "0.32 eV (37%)"}, "vibrations": "calculated", "log10_prefactor_per_second_at_250_C": 11.8, "notes_on_the_results": {"doubts": ["By r²SCAN+rVV10 at 250 °C its product mostly falls back, so its rate rests on the assumed further step, and would be higher if that is quicker.", "A stretch of its way has no located saddle, and a higher one may lie there."]}}, "log10_rate_of_the_fastest_reaction_per_site_per_second": {"r²SCAN+rVV10": [-6.2, -7.8, -8.0], "rev-vdW-DF2": [-8.4, -9.7, -8.8], "optB88-vdW": [-4.6, -6.6, -6.0], "HSE06-D3(BJ)": [-4.7, -6.7, -7.7], "spread": [3.8, 3.1, 2.8]}, "other_reactions": [{"equation": "Ru(chd)(CO)₃ → Ru(chd)(CO)₂* + CO", "doubts": ["Some of these results are doubtful; see the notes after them."], "r²SCAN+rVV10": {"top_eV": 0.96, "reaction_energy_with_the_by_product_in_the_gas_eV": 0.75}, "notes_on_the_results": {"doubts": ["Another proposed path, which might be lower, came to nothing in DFT."]}}, {"equation": "Ru(chd)(CO)₃ → C₉H₇O₃Ru* + H*, by C–H scission", "doubts": ["Some of these results are doubtful; see the notes after them."], "r²SCAN+rVV10": {"top_eV": 1.27, "reaction_energy_eV": 0.44}, "notes_on_the_results": {"doubts": ["At 250 °C its product mostly falls back.", "Its saddle is DFT's version of a proposed path's top, and wasn't joined to the reactants and the product, so a higher one may lie on the way."]}}], "notes_on_the_results": {"doubts": ["D3's coefficients for W switch near these structures, by a step of about 0.13 eV for each such atom, so HSE06-D3(BJ)'s values are less sure."]}}, "SiO₂": {"cell": "1.45 nm², 101 atoms before the gas, 1×1 k-points and 540 eV", "whole_molecule": {"held_by": "2 hydrogen bonds between its O and the face's H", "shortest_distances_Å": {"its O to the face's H": 1.79}, "bader_charge_of_the_bound_molecule_e": 0.03, "binding_energy_eV": {"r²SCAN+rVV10": -0.96, "rev-vdW-DF2": -0.81, "optB88-vdW": -1.17, "HSE06-D3(BJ)": -1.04, "ωB97M-V": -0.96, "spread": "0.36 eV (37%)"}, "vibrations": "calculated", "desorption": {"log10_prefactor_per_second_at_250_C": 19.0, "log10_rate_constant_per_second": {"r²SCAN+rVV10": [8.9, 10.8, 12.1], "rev-vdW-DF2": [10.7, 12.3, "at once"], "optB88-vdW": [6.4, 8.8, 10.4], "HSE06-D3(BJ)": [7.9, 10.1, 11.5], "ωB97M-V": [8.9, 10.8, 12.1], "spread": [4.3, 3.5, null]}}}, "fastest_reaction_by_r²SCAN+rVV10_at_250_C": {"equation": "Ru(chd)(CO)₃ → Ru(chd)(CO)₂* + CO", "doubts": ["Some of these results are doubtful; see the notes after them."], "sort": "loss of its CO to the gas", "lengths_at_its_top_Å": {"Ru–C, parting": 3.04, "Ru–O, forming": 2.7}, "barrier_eV": {"r²SCAN+rVV10": 1.84, "rev-vdW-DF2": 1.8, "optB88-vdW": 1.75, "HSE06-D3(BJ)": 1.83, "ωB97M-V": 1.55, "spread": "0.29 eV (16%)"}, "top_eV": {"r²SCAN+rVV10": 0.87, "rev-vdW-DF2": 0.99, "optB88-vdW": 0.58, "HSE06-D3(BJ)": 0.79, "ωB97M-V": 0.59, "spread": "0.41 eV (47%)"}, "reaction_energy_with_the_by_product_in_the_gas_eV": {"r²SCAN+rVV10": 0.91, "rev-vdW-DF2": 0.96, "optB88-vdW": 0.65, "HSE06-D3(BJ)": 0.76, "ωB97M-V": 0.55, "spread": "0.41 eV (45%)"}, "the_same_with_the_product_settled_to_a_lower_form_which_the_rates_do_not_use_eV": {"rev-vdW-DF2": 0.78, "optB88-vdW": 0.41, "HSE06-D3(BJ)": 0.58, "ωB97M-V": 0.39}, "desorption_barrier_of_the_by_product_eV": {"r²SCAN+rVV10": 0.13, "rev-vdW-DF2": 0.11, "optB88-vdW": 0.16, "HSE06-D3(BJ)": 0.14, "ωB97M-V": 0.12, "spread": "0.05 eV (38%)"}, "vibrations": "calculated and estimated", "log10_prefactor_per_second_at_250_C": 14.9, "notes_on_the_results": {"doubts": ["Another proposed path, which might be lower, came to nothing in DFT."]}}, "log10_rate_of_the_fastest_reaction_per_site_per_second": {"r²SCAN+rVV10": [-8.2, -9.3, -7.9], "rev-vdW-DF2": [-10.3, -10.4, -8.8], "optB88-vdW": [-5.8, -6.6, -5.6], "HSE06-D3(BJ)": [-9.1, -8.5, -7.2], "ωB97M-V": [-7.9, -6.6, -5.6], "spread": [4.5, 3.8, 3.2]}, "other_reactions": [{"equation": "O–H* + Ru(chd)(CO)₃ → O–Ru(CO)₃(chd·H)*", "doubts": ["Its top is the highest structure on the lowest way through all that DFT's search calculated, and may be no true saddle."], "r²SCAN+rVV10": {"top_eV": -0.08, "reaction_energy_eV": -0.69}, "notes_on_the_results": {"doubts": ["At 250 °C its product mostly falls back."]}}]}}, "co_reactant_on_the_clean_surface": {"oxidised W": {"cell": "1.46 nm², 105 atoms before the gas, 1×1 k-points and 540 eV", "doubts": ["Some of these results are doubtful; see the notes after them."], "whole_molecule": {"held_by": "no bond or hydrogen bond, going by distances", "shortest_distances_Å": {"its H to the face's H": 2.03}, "bader_charge_of_the_bound_molecule_e": 0.01, "binding_energy_eV": {"r²SCAN+rVV10": -0.1, "rev-vdW-DF2": -0.09, "optB88-vdW": -0.11, "HSE06-D3(BJ)": -0.12, "ωB97M-V": -0.1, "spread": "0.03 eV (30%)"}, "vibrations": "calculated", "desorption": {"log10_rate_constant_per_second": {"r²SCAN+rVV10": ["at once", "at once", "at once"], "rev-vdW-DF2": ["at once", "at once", "at once"], "optB88-vdW": ["at once", "at once", "at once"], "HSE06-D3(BJ)": [12.9, 13.0, 13.0], "ωB97M-V": ["at once", "at once", "at once"]}}}, "fastest_reaction_by_r²SCAN+rVV10_at_250_C": {"equation": "OH* + H₂ → H* + H₂O", "doubts": ["Some of these results are doubtful; see the notes after them."], "sort": "condensation of its H–H with the face's O–H group", "lengths_at_its_top_Å": {"H–H, parting": 0.91, "H–O, forming": 1.34, "W–H, forming": 1.92}, "barrier_eV": {"rev-vdW-DF2": 1.65, "optB88-vdW": 1.72, "HSE06-D3(BJ)": 1.66, "ωB97M-V": 1.85}, "top_eV": {"rev-vdW-DF2": 1.56, "optB88-vdW": 1.61, "HSE06-D3(BJ)": 1.53, "ωB97M-V": 1.75}, "reaction_energy_with_the_by_product_in_the_gas_eV": {"r²SCAN+rVV10": 1.24, "rev-vdW-DF2": 1.17, "optB88-vdW": 1.23, "HSE06-D3(BJ)": 0.98}, "vibrations": "calculated and estimated", "notes_on_the_results": {"doubts": ["A constrained structure stands in for its transition state, so its rate is rough."]}}, "other_reactions": [{"equation": "H₂ → H* + H*", "r²SCAN+rVV10": {"top_eV": 1.65, "reaction_energy_eV": 0.95}, "notes_on_the_results": {"doubts": ["At 250 °C its product mostly falls back."]}}], "notes_on_the_results": {"doubts": ["D3's coefficients for W switch near these structures, by a step of about 0.12 eV for each such atom, so HSE06-D3(BJ)'s values are less sure."]}}}, "co_reactant_on_what_the_precursor_leaves_at_250_C": {"oxidised W": {"the_fragment": "It's the product of O–H* + Ru(chd)(CO)₃ → O–Ru(CO)₃(chd·H)*. The fragment is taken as given. By r²SCAN+rVV10 at 250 °C and 10 Pa it forms at 10^-2.2 s⁻¹ for each site, and falls back at 10^5.6 s⁻¹. That first reaction has doubts of its own. ·H₂ marks a ligand that has taken up two hydrogens. An atom that is called the face's may be the fragment's.", "cell": "1.46 nm², 126 atoms before the gas, 1×1 k-points and 540 eV", "doubts": ["Some of these results are doubtful; see the notes after them."], "whole_molecule": {"held_by": "no bond or hydrogen bond, going by distances", "shortest_distances_Å": {"its H to the face's O": 2.66}, "bader_charge_of_the_bound_molecule_e": 0.0, "binding_energy_eV": {"r²SCAN+rVV10": -0.1, "rev-vdW-DF2": -0.11, "optB88-vdW": -0.15, "HSE06-D3(BJ)": -0.13, "ωB97M-V": -0.12, "spread": "0.05 eV (50%)"}, "vibrations": "calculated", "desorption": {"log10_prefactor_per_second_at_250_C": 12.8, "log10_rate_constant_per_second": {"r²SCAN+rVV10": [12.7, 12.7, 12.7], "rev-vdW-DF2": [12.6, 12.7, 12.7], "optB88-vdW": [12.2, 12.3, 12.4], "HSE06-D3(BJ)": [12.4, 12.5, 12.5], "ωB97M-V": [12.5, 12.6, 12.6], "spread": [0.5, 0.4, 0.3]}}}, "fastest_reaction_by_r²SCAN+rVV10_at_250_C": {"equation": "Ru(CO)₃(chd·H)* + H₂ → RuH(CO)₃(chd·H)* + H*, with that H on an atom that held the fragment, and then RuC₉H₁₀O₃ leaves to the gas", "doubts": ["Some of these results are doubtful; see the notes after them."], "sort": "scission of its H–H bond across the fragment's bond to the face", "lengths_at_its_top_Å": {"H–H, parting": 0.75, "H–O, forming": 2.2, "Ru–H, forming": 2.83}, "barrier_eV": {"r²SCAN+rVV10": 1.08, "rev-vdW-DF2": 1.14, "optB88-vdW": 1.14, "HSE06-D3(BJ)": 1.1, "ωB97M-V": 0.93, "spread": "0.21 eV (19%)"}, "top_eV": {"r²SCAN+rVV10": 0.97, "rev-vdW-DF2": 1.03, "optB88-vdW": 0.99, "HSE06-D3(BJ)": 0.97, "ωB97M-V": 0.8, "spread": "0.23 eV (24%)"}, "vibrations": "calculated and estimated", "log10_prefactor_per_second_at_250_C": 11.7, "notes_on_the_results": {"doubts": ["A stretch of its way has no located saddle, and a higher one may lie there.", "Its top has no imaginary vibration among the atoms that were moved, so it's very flat, or needs more of the face to move.", "Its saddle is very loose, or another motion's.", "Its by-product was taken away and the rest relaxed. A short scan of any bond that held it met nothing harder than the reaction itself, but no saddle was searched for, so the rate is an upper limit.", "Its reaction energy is that of a lower form of the product, to which no way was calculated."]}}, "log10_rate_of_the_fastest_reaction_per_site_per_second": {"r²SCAN+rVV10": [-7.5, -5.1, -3.2], "rev-vdW-DF2": [-8.2, -5.2, -3.2], "optB88-vdW": [-7.1, -4.5, -2.7], "HSE06-D3(BJ)": [-7.1, -4.9, -3.0], "ωB97M-V": [-5.5, -3.5, -1.9], "spread": [2.7, 1.7, 1.3]}, "other_reactions": [{"equation": "Ru(CO)₃(chd·H)* + H₂ → RuH(CO)₃* + chd·H₂", "doubts": ["Some of these results are doubtful; see the notes after them."], "r²SCAN+rVV10": {"top_eV": 1.01}, "notes_on_the_results": {"doubts": ["A stretch of its way has no located saddle, and a higher one may lie there."]}}, {"equation": "Ru(CO)₃(chd·H)* + H₂ → Ru(CO)₂(chd·H)(H₂)* + CO", "r²SCAN+rVV10": {"top_eV": 1.26}}], "notes_on_the_results": {"doubts": ["D3's coefficients for W switch near these structures, by a step of about 0.12 eV for each such atom, so HSE06-D3(BJ)'s values are less sure."]}}, "SiO₂": {"the_fragment": "It's the product of Ru(chd)(CO)₃ → Ru(chd)(CO)₂* + CO. The fragment is taken as given. By r²SCAN+rVV10 at 250 °C and 10 Pa it forms at 10^-9.3 s⁻¹ for each site. That first reaction has doubts of its own. An atom that is called the face's may be the fragment's.", "cell": "1.45 nm², 120 atoms before the gas, 1×1 k-points and 540 eV", "whole_molecule": {"held_by": "no bond or hydrogen bond, going by distances", "shortest_distances_Å": {"its H to the face's H": 2.26}, "bader_charge_of_the_bound_molecule_e": 0.0, "binding_energy_eV": {"r²SCAN+rVV10": -0.07, "rev-vdW-DF2": -0.02, "optB88-vdW": -0.06, "HSE06-D3(BJ)": -0.05, "spread": "0.05 eV"}, "vibrations": "calculated", "desorption": {"log10_rate_constant_per_second": {"r²SCAN+rVV10": ["at once", "at once", "at once"], "rev-vdW-DF2": ["at once", "at once", "at once"], "optB88-vdW": ["at once", "at once", "at once"], "HSE06-D3(BJ)": ["at once", "at once", "at once"]}}}, "fastest_reaction_by_r²SCAN+rVV10_at_250_C": {"equation": "Ru(chd)(CO)₂* + H₂ → Ru(chd)(CO)₂(H₂), which leaves the face", "doubts": ["Its top is the highest structure on the lowest way through all that DFT's search calculated, and may be no true saddle.", "Some of these results are doubtful; see the notes after them."], "sort": "displacement of the whole fragment from the face", "lengths_at_its_top_Å": {"Ru–O, parting": 2.81, "Ru–H, forming": 4.27}, "barrier_eV": {"r²SCAN+rVV10": 0.12, "rev-vdW-DF2": 0.05, "optB88-vdW": 0.05, "HSE06-D3(BJ)": 0.09, "spread": "0.07 eV (58%)"}, "top_eV": {"r²SCAN+rVV10": 0.05, "rev-vdW-DF2": 0.02, "optB88-vdW": -0.01, "HSE06-D3(BJ)": 0.04, "ωB97M-V": 0.11, "spread": "0.12 eV"}, "vibrations": "calculated and estimated", "log10_prefactor_per_second_at_250_C": 13.3, "notes_on_the_results": {"doubts": ["An approximate top stands in for its transition state, so its rate is rough.", "Its top has no imaginary vibration among the atoms that were moved, so it's very flat, or needs more of the face to move."]}}, "log10_rate_of_the_fastest_reaction_per_site_per_second": {"r²SCAN+rVV10": [3.3, 3.9, 4.2], "rev-vdW-DF2": [3.7, 4.2, 4.5], "optB88-vdW": [-0.7, 1.1, 2.3], "HSE06-D3(BJ)": [3.4, 3.9, 4.3], "spread": [4.4, 3.1, 2.2]}, "other_reactions": [{"equation": "Ru(chd)(CO)₂* + H₂ → RuH(CO)₂(chd·H)*, and then RuC₈H₁₀O₂ leaves to the gas", "doubts": ["Its top is the highest structure on the lowest way through all that DFT's search calculated, and may be no true saddle.", "Some of these results are doubtful; see the notes after them."], "r²SCAN+rVV10": {"top_eV": 0.05}, "notes_on_the_results": {"doubts": ["A stretch of that way, between two like minima, has no located saddle, and a higher one may lie there.", "Its top has no imaginary vibration among the atoms that were moved, so it's very flat, or needs more of the face to move.", "Its by-product was taken away and the rest relaxed. A short scan of any bond that held it met nothing harder than the reaction itself, but no saddle was searched for, so the rate is an upper limit."]}}, {"equation": "Ru(chd)(CO)₂* + H₂ → Ru(chd)(CO)(H₂)* + CO", "doubts": ["Its top is the highest structure on the lowest way through all that DFT's search calculated, and may be no true saddle."], "r²SCAN+rVV10": {"top_eV": 1.33}, "notes_on_the_results": {"doubts": ["At its path's end the fragment's metal has lost its last bond to the face, which the equation doesn't show."]}}]}}, "comparison": {"about": "These are calculated steps on ideal slabs, and no forecast of whether or where a film grows, even where the methods agree. A rule that we built on such steps called 22 of 50 published cases of selective deposition rightly (44%), where always saying “no selectivity” gets 25. What follows comes from the same states as the rates above. The precursor's uptake is how often an empty site gains it for at least a second. Where the bound molecule stays that long, every collision is assumed to count, less any that a calculated saddle before that state turns back. Otherwise it's the collisions times the chance of its likeliest reaction that leaves its central atom there. It has a range where a product can fall back or carry that atom off, or where the whole molecule, if it ignored its neighbours, would fill most sites but leaves within a second, as the further step that uses that state up takes a second or no time. Where r²SCAN+rVV10 has a by-product leave within that second, its calculated exit is the further step, and gives no range.", "log10_of_the_precursor's_uptake_on_oxidised W_over_that_on_SiO₂": {"r²SCAN+rVV10": ["-5.7 to 6.0", "-7.2 to 7.1", "-7.2 to 5.7"], "rev-vdW-DF2": ["-7.5 to 6.0", "-8.6 to 6.6", "-7.6 to 5.2"], "optB88-vdW": ["-7.3 to 4.6", "-8.4 to 5.2", "-7.3 to 4.1"], "HSE06-D3(BJ)": ["-5.0 to 8.4", "-6.5 to 7.5", "-7.3 to 6.0"], "spread": [3.8, 2.3, 1.9]}, "at_250_C": "By r²SCAN+rVV10, on oxidised W the precursor is taken up by reacting (O–H* + Ru(chd)(CO)₃ → O–Ru(CO)₃(chd·H)*), at about 10^-8 s⁻¹, or at about 10^-2 s⁻¹ if that product, which can fall back, is used up at once. On oxidised W part of that reaction's way has no calculated top, so the rate may be too high. On SiO₂ the precursor is taken up by reacting (Ru(chd)(CO)₃ → Ru(chd)(CO)₂* + CO), at about 10^-9 s⁻¹, or at very roughly 10^-1 s⁻¹ if the product of another path (O–H* + Ru(chd)(CO)₃ → O–Ru(CO)₃(chd·H)*), which can fall back, is used up at once. On SiO₂ that reaction may have an easier way than the one that is given, so the rate may be too low. Its calculated uptake is left undecided between the two by all 4 methods."}}